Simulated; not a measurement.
{"formula": "RbK3(SeO4)2", "space_group": "P-3m1", "property": "relaxed structure and formation energy", "method": {"name": "r²SCAN", "program": "dft", "known_error": "On oxides and halides in our tests, it missed measured formation enthalpies by 0.07 eV per atom and volumes by 1% on average. Its competing phases and elements may have used any of our builds. Put on one zero, their energies agreed within 0.13 meV per atom in nine of ten, but about one magnetic run in fifty ended in another state."}, "notes": ["A learned potential took the relaxation's first steps, and DFT finished it. No distortion of lower symmetry was looked for, except any that an order of spins or orbitals brings, so the crystal may be unstable against one.", "The hull is built from a list of measured and predicted phases of these elements, in the same method. Most of those were relaxed by a learned potential and then loosely by DFT, which in a few left the potential's cell as it was.", "A label such as K1 counts that element's sites, in the structure's order.", "The formation energy is relative to bcc Rb, bcc K, trigonal Se and O₂ molecules.", "Our list of phases has no other structure of this formula, so none was compared.", "The gap in r²SCAN is typically 20 to 30% too narrow, by our tests."], "structure": {"cell": {"a": 6.026, "c": 8.307}, "sites": [["Rb", "1a", 0, 0, 0], ["K", "1b", 0, 0, 0.5], ["K", "2d", "1/3", "2/3", 0.2023], ["Se", "2d", "1/3", "2/3", 0.6982], ["O", "2d", "1/3", "2/3", 0.502], ["O", "6i", 0.1852, 0.8148, 0.7686]], "relaxed_in": "r²SCAN", "before_relaxation": {"source": "a calculated one, made by putting other elements into a structure from the Materials Project or the Crystallography Open Database and relaxing it with the learned potential PET-OMat", "space_group": "P-3m1", "cell": {"a": 6.284, "c": 8.098}, "sites": [["Rb", "1a", 0, 0, 0], ["K", "1b", 0, 0, 0.5], ["K", "2d", "1/3", "2/3", 0.1883], ["Se", "2d", "1/3", "2/3", 0.7036], ["O", "2d", "1/3", "2/3", 0.4991], ["O", "6i", 0.1887, 0.8113, 0.7771]]}}, "values": {"formation_energy_eV_per_atom": -1.509, "energy_above_hull_meV_per_atom": 40, "cohesive_energy_eV_per_atom": 3.73, "band_gap_eV": 4.6, "gap_is_direct": true, "least_direct_gap_eV": 4.6, "density_g_per_cm3": 3.11, "volume_Å3_per_atom": 18.66, "magnetic_order": "none", "dimensions_of_bonding": 3, "is_polar": false, "nearest_neighbours_Å": {"Se–O": 1.63, "K–O": 2.49, "Rb–O": 2.73}, "neighbours": {"Rb": "6 O at 2.73 Å [RbO₆ octahedron, angles 76 to 104°]", "K1": "12 O (6 at 2.95 and 6 at 3.48 Å)", "K2": "7 O (1 at 2.49 and 6 at 3.03 Å)", "Se": "4 O (1 at 1.63 and 3 at 1.65 Å) [SeO₄ tetrahedron]", "O1": "1 Se at 1.63 Å and 4 K (1 at 2.49 and 3 at 3.48 Å)", "O2": "1 Se at 1.65 Å, 1 Rb at 2.73 Å and 3 K (1 at 2.95 and 2 at 3.03 Å)"}, "shortest_distances_of_other_pairs_Å": {"K–Se": 3.58, "Rb–K": 3.86}, "lowest_mixture_of_other_formulas": [{"formula": "K2SeO4", "space_group": "Pnma", "share_of_atoms": 0.75, "formation_energy_eV_per_atom": -1.55, "structure_is_from": "the Materials Project"}, {"formula": "Rb2SeO4", "space_group": "Pnma", "share_of_atoms": 0.25, "formation_energy_eV_per_atom": -1.547, "structure_is_from": "the Materials Project"}], "energy_above_that_mixture_meV_per_atom": 40}, "notes_on_the_results": {"notes": ["No moments survive from a start with parallel spins.", "The band gap is direct, at Γ."]}, "run_times": {"relaxation_and_ground_state": ["The learned potential PET-MAD, first guess at the structure, which DFT may not use (14 atoms): 12 s on 4 vCPUs (AMD EPYC).", "r²SCAN single point, 2 runs (14 atoms): 12 s (144 k-points) and 13 s (36 k-points, spin-polarised) on 4 vCPUs (Intel Xeon).", "r²SCAN relaxation (14 atoms, 36 k-points, 8 steps): 20 s on 4 vCPUs (Intel Xeon).", "r²SCAN single point with band energies, 2 runs (14 atoms, 36 k-points): 6 s (bands at 3 k-points) and 17 s (bands at 46 k-points) on 4 vCPUs (Intel Xeon).", "Together these used 5.3 vCPU-minutes."]}}